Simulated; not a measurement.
{"formula": "RbCaH3", "space_group": "Pm-3m", "property": "infrared spectrum", "method": {"name": "r²SCAN, from the harmonic vibrations at Γ and the Born charges", "program": "dft", "known_error": "In our tests of r²SCAN on 200 measured infrared and Raman lines of 41 crystals, half of the frequencies were within 1.6% and nine in ten within 7%, soft ones worst, but no intensity was compared with a measurement."}, "notes": ["By symmetry, the optical modes are 3T1u, seen in infrared spectra alone; and T2u, seen in neither.", "Only a few kinds of bond are examined in naming a mode's motion, so it may also stretch others.", "The lines are at their harmonic, transverse frequencies. Stability away from Γ wasn't calculated. Intensities are areas, averaged over directions and for a mole of the formula as it's written. A relative one has the largest as 100, and is null where symmetry forbids the line. Only the main shares of the kinetic energy are given.", "The remaining notes are on the crystal's structure and ground state.", "The gap in r²SCAN is typically 20 to 30% too narrow, by our tests."], "structure": {"cell": {"a": 4.515}, "sites": [["Rb", "1a", 0, 0, 0], ["Ca", "1b", 0.5, 0.5, 0.5], ["H", "3c", 0, 0.5, 0.5]], "relaxed_in": "r²SCAN", "starting_structure": "a measured one from the Crystallography Open Database"}, "values": {"infrared_active_lines": 3, "strongest_line_cm-1": 472, "its_intensity_km_per_mol": 5292, "total_intensity_km_per_mol": 8425, "highest_polar_longitudinal_frequency_cm-1": 1231, "lines": [{"frequency_cm-1": 106, "symmetry": "T1u", "relative_intensity": 2, "raman_active": false, "kinetic_energy": "Ca 62%, Rb 34%"}, {"frequency_cm-1": 417, "symmetry": "T2u", "relative_intensity": null, "raman_active": false, "kinetic_energy": "H 100%"}, {"frequency_cm-1": 472, "symmetry": "T1u", "relative_intensity": 100, "raman_active": false, "kinetic_energy": "H 94%"}, {"frequency_cm-1": 1125, "symmetry": "T1u", "relative_intensity": 57, "raman_active": false, "kinetic_energy": "H 99%", "motion": "stretches Ca–H"}]}, "ground_state": {"method": "r²SCAN", "program": "dft", "energy_above_hull_meV_per_atom": 9, "magnetic_order": "none"}, "notes_on_the_results": {"notes": ["The Born charges, as means over directions and each element's atoms, are 1.09 for Rb, 1.79 for Ca and −0.96 for H. A flat surface's strongest phonon polariton, at which the permittivity is −1, lies at 1200 cm⁻¹, and most of its motion is that of lines of higher frequency than the one at 472 cm⁻¹."]}, "run_times": {"this_property": ["r²SCAN DFPT Γ-point phonons, permittivity and Born charges with their ground state (5 atoms, 5×5×5 k-mesh, further k-points of its own for the field's response): 12 s on 4 vCPUs (Intel Xeon)."]}}